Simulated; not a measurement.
{"formula": "YZn2", "space_group": "Imma", "property": "relaxed structure and formation energy", "method": {"name": "r²SCAN", "program": "dft", "known_error": "On alloys and other crystals with few anions or none in our tests, it missed measured formation enthalpies by 0.05 eV per atom and volumes by 1.5% on average. Its competing phases and elements may have used one too. Put on one zero, their energies agreed within 0.13 meV per atom in nine of ten, but about one magnetic run in fifty ended in another state."}, "notes": ["A learned potential took the relaxation's first steps, and DFT finished it. No distortion of lower symmetry was looked for, except any that an order of spins or orbitals brings, so the crystal may be unstable against one.", "The hull is built from a list of measured and predicted phases of these elements, in the same method. Most of those were relaxed by a learned potential and then loosely by DFT, which in a few left the potential's cell as it was.", "In our tests the cohesive energies of 22 transition metals missed by 0.4 eV per atom on average, and a compound carries its elements' errors in proportion.", "The states at the Fermi level are averaged over about 0.1 eV.", "The formation energy is relative to hcp Y (ferromagnetic in r²SCAN, unlike the real metal; the moments lower that metal by about 40 meV per Y atom) and hcp Zn."], "values": {"formation_energy_eV_per_atom": -0.453, "energy_above_hull_meV_per_atom": 0, "cohesive_energy_eV_per_atom": 2.81, "band_gap_eV": 0.0, "states_at_fermi_level_per_eV_per_atom": 0.52, "unenhanced_sommerfeld_coefficient_mJ_per_K2_per_mol_of_atoms": 1.23, "density_g_per_cm3": 6.17, "volume_Å3_per_atom": 19.72, "magnetic_order": "none", "dimensions_of_bonding": 3, "is_polar": false, "nearest_neighbours_Å": {"Zn–Zn": 2.55, "Y–Zn": 3.03}, "neighbours": {"Y": "12 Zn (4 at 3.03, 4 at 3.10 and 4 at 3.21 Å) and 2 Y at 3.58 Å", "Zn": "4 Zn (2 at 2.55, 1 at 2.57 and 1 at 2.94 Å) and 6 Y (2 at 3.03, 2 at 3.10 and 2 at 3.21 Å)"}, "lowest_mixture_of_other_formulas": [{"formula": "Y2Zn3", "space_group": "Cmcm", "share_of_atoms": 0.556, "formation_energy_eV_per_atom": -0.4, "structure_is_from": "Alexandria"}, {"formula": "YZn3", "space_group": "Pnma", "share_of_atoms": 0.444, "formation_energy_eV_per_atom": -0.407, "structure_is_from": "the Materials Project"}], "energy_above_that_mixture_meV_per_atom": -50}, "measured": ["Measured: formation enthalpy -143.8 kJ/mol (powder, 298 K, zinc vapour pressure by dew point)."], "structure": {"cell": {"a": 4.426, "b": 7.1, "c": 7.53}, "sites": [["Y", "4e", 0, 0.25, 0.0285], ["Zn", "8h", 0, 0.0427, 0.666]], "relaxed_in": "r²SCAN", "before_relaxation": {"source": "a calculated one from the Open Quantum Materials Database", "space_group": "Imma", "cell": {"a": 4.46, "b": 7.116, "c": 7.553}, "sites": [["Y", "4e", 0, 0.25, 0.0316], ["Zn", "8h", 0, 0.0448, 0.6657]]}}, "notes_on_the_results": {"notes": ["Another structure of this formula, one built by analogy in space group P6/mmm, lies 10 meV per atom above the crystal.", "The relaxed crystal is itself among the listed phases, one built by analogy with a form of TbZn₂.", "No lower state came from starting with parallel or opposed spins."]}, "run_times": {"relaxation_and_ground_state": ["The learned potential PET-MAD, first guess at the structure, which DFT may not use (6 atoms): 11 s on 4 vCPUs (AMD EPYC).", "r²SCAN single point, 11 runs: from 7 s (6 atoms, 288 k-points, light settings) to 23 s (12 atoms, 144 k-points, spin-polarised, light settings) on 4 vCPUs (AMD EPYC), summing to 2.1 min.", "r²SCAN single point, 2 runs (12 atoms, spin-polarised, light settings): 11 s (160 k-points) and 12 s (144 k-points) on 16 vCPUs (AMD EPYC).", "r²SCAN relaxation (6 atoms, 320 k-points, 4 steps): 12 s on 4 vCPUs (AMD EPYC).", "r²SCAN relaxation (6 atoms, 768 k-points, 5 steps): 9 s on 16 vCPUs (AMD EPYC).", "r²SCAN single point with band energies (6 atoms, 360 k-points, bands at 317 k-points): 7 s on 16 vCPUs (AMD EPYC).", "Together these used 20 vCPU-minutes."]}}